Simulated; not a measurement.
{"formula": "C16H13F6N5O", "space_group": "P1", "property": "effective masses", "method": {"name": "r²SCAN+rVV10 without spin–orbit coupling or phonons, as the bare bands' conductivity masses, averaged over each edge's carriers at 300 K", "program": "The DFT code and BoltzTraP2 26.3.1"}, "notes": ["A carrier's mass is the harmonic mean over directions.", "The distance to the next band is the least at one k-point, among the states within 0.1 eV of the edge.", "Values are capped at 50 mₑ. A heavier mass is only rough, and the interpolation's noise can make it far too light.", "Coordinates of k are in the reciprocal axes of the conventional cell.", "The remaining notes are on the crystal's structure and ground state.", "In a crystal of molecules, the gap in r²SCAN+rVV10 was typically 35 to 45% narrower than by G₀W₀ in our tests."], "caution": "Some of these results are doubtful; see the notes after them.", "structure": {"cell": {"a": 4.562, "b": 5.583, "c": 15.084, "alpha": 97.84, "beta": 90.84, "gamma": 91.79}, "sites": [["C", "1a", 0, 0, 0], ["C", "1a", -0.0058, 0.3372, 0.1583], ["C", "1a", 0.0325, 0.9819, 0.3582], ["C", "1a", 0.0827, 0.2904, 0.4861], ["C", "1a", 0.1182, 0.2407, 0.8373], ["C", "1a", 0.161, 0.0691, 0.4403], ["C", "1a", 0.1634, 0.3977, 0.0787], ["C", "1a", 0.2979, 0.2798, 0.9237], ["C", "1a", 0.6919, 0.0291, 0.2283], ["C", "1a", 0.7528, 0.3351, 0.3673], ["C", "1a", 0.7808, 0.9297, 0.6735], ["C", "1a", 0.7798, 0.8826, 0.7685], ["C", "1a", 0.8228, 0.1145, 0.3194], ["C", "1a", 0.8774, 0.9113, 0.9089], ["C", "1a", 0.8758, 0.4265, 0.4498], ["C", "1a", 0.9063, 0.0704, 0.1546], ["H", "1a", 0.0987, 0.8086, 0.3243], ["H", "1a", 0.1028, 0.9661, 0.1636], ["H", "1a", 0.1264, 0.4038, 0.2179], ["H", "1a", 0.1857, 0.8863, 0.0129], ["H", "1a", 0.2605, 0.2275, 0.7795], ["H", "1a", 0.399, 0.4605, 0.9335], ["H", "1a", 0.4728, 0.1499, 0.9208], ["H", "1a", 0.4934, 0.1269, 0.2185], ["H", "1a", 0.6296, 0.8367, 0.2223], ["H", "1a", 0.6814, 0.8238, 0.0611], ["H", "1a", 0.813, 0.5989, 0.4846], ["H", "1a", 0.7945, 0.4424, 0.1601], ["H", "1a", 0.9679, 0.3869, 0.8334], ["O", "1a", 0.3235, 0.5816, 0.0845], ["N", "1a", 0.1184, 0.248, 0.0004], ["N", "1a", 0.6274, 0.709, 0.7988], ["N", "1a", 0.6909, 0.7278, 0.8887], ["N", "1a", 0.7741, 0.9938, 0.066], ["N", "1a", 0.9423, 0.0154, 0.8353], ["F", "1a", 0.0549, 0.9277, 0.6416], ["F", "1a", 0.2111, 0.3717, 0.565], ["F", "1a", 0.3644, 0.9417, 0.4764], ["F", "1a", 0.554, 0.472, 0.3314], ["F", "1a", 0.6185, 0.7624, 0.6222], ["F", "1a", 0.6759, 0.1488, 0.6655]], "relaxed_in": "r²SCAN+rVV10", "starting_structure": "a measured one from the Crystallography Open Database"}, "values": {"electron_mass_mₑ": 2.8, "electron_masses_by_direction_mₑ": {"at 15° from b": 1.6, "at 15° from the normal to the bc plane": 2.2, "normal to the ab plane": "over 50"}, "electron_density_of_states_mass_mₑ": 3.0, "effective_density_of_conduction_states_at_300_K_per_cm3": 1.3e+20, "conduction_bottom_at": "zone-boundary point k = (0, 0.5, 0)", "distance_to_the_next_conduction_band_eV": 0.16, "hole_mass_mₑ": 3.2, "hole_masses_by_direction_mₑ": {"at 11° from a": 1.3, "at 13° from b": 5.1, "normal to the ab plane": "over 50"}, "hole_density_of_states_mass_mₑ": 3.5, "effective_density_of_valence_states_at_300_K_per_cm3": 1.7e+20, "valence_top_at": "zone-boundary point k = (0.5, 0, 0)", "distance_to_the_next_valence_band_eV": 0.09}, "ground_state": {"method": "r²SCAN+rVV10", "program": "dft", "energy_above_hull_meV_per_atom": 314, "magnetic_order": "none"}, "notes_on_the_results": {"notes": ["Electrons, whose edge lies at the zone-boundary point k = (0, 0.5, 0): 1.57 mₑ at 15° from b, 2.22 at 15° from the normal to the bc plane and 7200 normal to the ab plane, with a harmonic mean of 2.76. Their density-of-states mass, with all bands and valleys, is 2.96 mₑ. At the edge's own wavevector, the next band lies 0.28 eV higher. Among the states within 0.1 eV of the edge, that vertical distance falls to about 0.16 eV.", "Holes, whose edge lies at the zone-boundary point k = (0.5, 0, 0): 1.32 mₑ at 11° from a, 5.09 at 13° from b and 8300 normal to the ab plane, with a harmonic mean of 3.15. Their density-of-states mass, with all bands and valleys, is 3.53 mₑ. At the edge's own wavevector, the next band lies 0.18 eV lower. Among the states within 0.1 eV of the edge, that vertical distance falls to about 0.09 eV."], "on_the_method": {"known_error": "We have no test on crystals of molecules or on bands as narrow as its holes', whose masses depend strongly on the functional, and whose real carriers often hop as small polarons."}}, "run_times": {"this_property": ["r²SCAN+rVV10 single point with band energies, 6 runs (41 atoms, 32 k-points): from 9 s (bands at 2 k-points) to 68 s (bands at 320 k-points) on 16 vCPUs (AMD EPYC), summing to 4.0 min.", "BoltzTraP2, band interpolation and Boltzmann transport (41 atoms, 5 bands, 605 irreducible k-points): 7 s on 4 vCPUs (AMD EPYC).", "Together these used 64 vCPU-minutes."]}}